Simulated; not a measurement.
{"formula": "NiFe2O4", "space_group": "Imma", "property": "the elastic constants, and the bulk, shear and Young's moduli, in a hybrid", "method": {"name": "small strains in a hybrid, starting from the crystal as relaxed in PBE0", "program": "dft", "run_in": "PBE0", "as_run": ["The DFT code strained the relaxed crystal in PBE0. Its stresses aren't corrected for its coarse k-mesh, since r²SCAN may not hold this insulator's state."], "by_quantity": ["elastic constant C₁₁, elastic constant C₁₂, elastic constant C₁₃, elastic constant C₃₃, elastic constant C₄₄, elastic constant C₆₆: PBE0; in the model cell's axes, which needn't be the real crystal's"], "in_general": "The crystal is strained slightly along each independent direction, in the hybrid that relaxed it and its own magnetic order. Each cell's atoms are relaxed on a coarse k-mesh, and r²SCAN's change of stress on a fine one corrects for that, except in a magnetic or correlated insulator, or where a strain nearly closes r²SCAN's gap. The moduli are Hill's means at 0 K. The DFT code relaxes the crystal and each strained cell's atoms, and gives the stresses. Our own scripts combine them and fit the constants.", "caveats": ["The real crystal is a cubic inverse spinel, with Ni and Fe mixed on the octahedral sites. This is an ordered model of it, in Imma, whose a and b axes lie at 45° to the cube's."]}, "notes": ["The DFT code strained the relaxed crystal in PBE0. Its stresses aren't corrected for its coarse k-mesh, since r²SCAN may not hold this insulator's state."], "structure": {"cell": {"a": 5.914, "b": 5.892, "c": 8.303}, "sites": [["Ni", "4a", 0, 0, 0], ["Fe", "4c", 0.25, 0.25, 0.25], ["Fe", "4e", 0, 0.25, 0.6209], ["O", "8h", 0, 0.0145, 0.2488], ["O", "8i", 0.2417, 0.25, 0.0096]], "relaxed_in": "PBE0", "starting_structure": "a calculated one from the Materials Project"}, "values": {"bulk_modulus_in_GPa": 201, "shear_modulus_in_GPa": 79, "Young's_modulus_in_GPa": 210}, "notes_on_the_results": {"notes": ["Elastic constants in GPa (atoms relaxed under strains of about 1%, x along a and y in the plane of a and b): C₁₁ = 327, C₁₂ = 128, C₁₃ = 153, C₂₂ = 312, C₂₃ = 165, C₃₃ = 280, C₄₄ = 89.0, C₅₅ = 93.7, C₆₆ = 63.7.", "A polycrystal, by Hill's mean: bulk modulus 201 GPa, shear modulus 79.2 GPa, Young's modulus 210 GPa, Poisson's ratio 0.33."]}, "run_times": {"this_calculation": ["PBE0 relaxation in a fixed cell for the elastic constants, 7 runs (14 atoms, 4×4×4 k-mesh, spin-polarised): from 2.9 min (3 steps) to 10 min (7 steps) on 16 vCPUs, summing to 50 min."]}}